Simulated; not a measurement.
{"formula": "Co2Ir3", "space_group": "R-3m", "property": "surface energy and work function", "of": {"face": "(1 0 -1 1)", "termination": "half a plane of Ir, with Ir at 0.47 Å and Co at 0.92 Å beneath it as cut"}, "method": {"name": "r²SCAN on a slab", "program": "dft", "known_error": "In our r²SCAN tests on four faces of Fe and Ni, work functions were 0.25 to 1.0 eV too low, and Fe's mean surface energy matched measurement; other magnets' are untested."}, "notes": ["The slab was started in the crystal's magnetic order, and no other was tried at the face.", "The surface stress is rough: in our test on one face of a metal, it went from 0.8 to 1.9 N/m with the mesh and the thickness.", "The moments are sizes, for each element's outermost atoms, however deep those lie. Each is within a sphere whose radius is about 0.4 of its atom's shortest bond, so a change in that bond at the face changes the value by that alone.", "The cut leaves half of one plane on each side, and a face that ends in a whole plane can have very different values.", "The cut breaks 28.2 Ir–Ir (2.67 to 2.77 Å), 17.6 Co–Ir (2.58 to 2.60 Å) and 14.1 Co–Co (2.67 Å) bonds per nm², for the two new faces together.", "The slab is bare and stoichiometric. A learned potential (PET-OMat) chose its cut and starting positions, from which r²SCAN relaxed it. A reconstruction may have been missed, and no other thickness was tried.", "The values leave out spin–orbit coupling.", "The remaining notes are on the crystal's structure and ground state.", "r²SCAN puts the magnetic metals Cr, Fe and Co too low in energy beside many of their compounds, so one that has been made can seem unstable, most of all where that element is among its competing phases.", "r²SCAN can give a metal moments that are too large, or that the real one lacks, and can choose the wrong order."], "structure": {"cell": {"a": 2.668, "c": 31.848}, "sites": [["Co", "6c", 0, 0, 0.3991], ["Ir", "3a", 0, 0, 0], ["Ir", "6c", 0, 0, 0.2027]], "relaxed_in": "r²SCAN", "starting_structure": "a calculated one from the Alexandria database", "slab": {"atoms": 50, "thickness_A": 11.5, "surface_cell": {"a": 2.67, "b": 21.29, "gamma": 90.0}}}, "values": {"surface_energy_J_per_m2": 2.76, "work_function_eV": 4.95, "tensile_surface_stress_averaged_over_directions_N_per_m": 1.9, "outer_atoms_move_out_from_slab_middle_A": {"Ir": -0.19}, "moment_within_spheres_of_topmost_atoms_μB": {"Co": 2.12}, "their_moment_within_spheres_in_the_crystal_μB": {"Co": 2.01}}, "ground_state": {"method": "r²SCAN", "program": "dft", "energy_above_hull_meV_per_atom": 39, "magnetic_order": "antiferromagnetic"}, "notes_on_the_results": {"notes": ["Another cut of this face gives 2.77 J/m², as the mean of its two sides."]}, "run_times": {"this_property": ["The learned potential PET-OMat, first guess at the structure, which DFT may not use (5 atoms): 8 s on 4 vCPUs (AMD EPYC).", "The learned potential PET-OMat, screening and relaxations of candidate slabs, 3 runs (at most 96 atoms): from 31 s (1 face) to 77 s (14 faces) on 16 vCPUs (AMD EPYC), summing to 2.4 min.", "r²SCAN relaxation in a fixed cell (5 atoms, 196 k-points, spin-polarised, cell with vacuum, 4 steps): 19 s on 4 vCPUs (Intel Xeon 6975P-C).", "r²SCAN single point, 2 runs (5 atoms, spin-polarised): 15 s (441 k-points, cell with vacuum) and 2.2 min (3,087 k-points) on 4 vCPUs.", "r²SCAN relaxation in a fixed cell, 3 runs (spin-polarised, cell with vacuum): from 7.7 min (50 atoms, 28 k-points, 5 steps) to 21 min (50 atoms, 28 k-points, 6 steps) on 16 vCPUs (Intel Xeon), summing to 39 min.", "r²SCAN relaxation in a fixed cell (25 atoms, 56 k-points, spin-polarised, cell with vacuum, 4 steps): 7 s on one H100 GPU.", "r²SCAN single point, 7 runs (spin-polarised): from 2.4 min (10 atoms, 1,827 k-points) to 13 min (25 atoms, 126 k-points, cell with vacuum) on 16 vCPUs (Intel Xeon), summing to 42 min.", "r²SCAN single point (5 atoms, 3,654 k-points, spin-polarised): 7 s on one H100 GPU.", "Together these used 22 vCPU-hours and 14 s of an H100.", "These runs were for 5 cuts of its faces together."]}}